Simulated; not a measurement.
{"formula": "MgFeSi2O6", "space_group": "C2/c", "property": "electric field gradients and quadrupole couplings", "method": {"name": "r²SCAN+U (U = 2.5 eV on Fe)", "program": "dft", "known_error": "In our tests on 74 crystals, none a known magnet or with a U, 83 quadrupole couplings lay typically 10% from the measured ones, but small ones can be far off, and in four salts with nearly degenerate d orbitals Fe's Mössbauer splittings were mostly 1.6 to 3 times too large."}, "notes": ["The gradients are for atoms at rest. Vzz is the tensor's principal value of largest size. A coupling is the size of eQVzz/h, for the isotope's tabulated quadrupole moment Q (Stone, IAEA, INDC(NDS)-0833, 2021). A site's number counts its element's sites in the structure's order.", "The gradients are those of the magnetic state, whose order, uneven filling of the orbitals or slight distortion can give a site a gradient or an asymmetry that the structure's symmetry forbids. Where it makes a site's atoms differ, the largest is given. An NQR line leaves out the hyperfine field of that order, which would split it.", "The remaining notes are on the crystal's structure and ground state.", "In our tests on oxides, the gap in r²SCAN with a U missed measured ones by 0.5 eV on average, and was about as often too wide as too narrow.", "r²SCAN+U can choose the wrong magnetic order, or give one to a crystal that really has none."], "caution": "The crystal's structure or ground state is in some doubt; see the notes after the results.", "structure": {"cell": {"a": 10.073, "b": 8.881, "c": 5.358, "beta": 112.02}, "sites": [["Mg", "4e", 0, 0.2385, 0.25], ["Fe", "4e", 0, 0.5969, 0.25], ["Si", "8f", 0.2063, 0.0883, 0.6959], ["O", "8f", 0.1184, 0.2418, 0.6494], ["O", "8f", 0.121, 0.404, 0.1765], ["O", "8f", 0.1523, 0.0288, 0.3779]], "relaxed_in": "r²SCAN+U (U = 2.5 eV on Fe)", "starting_structure": "a calculated one from the Alexandria database"}, "values": {"sites": {"Mg": {"Vzz_1e21_V_per_m2": -2.43, "asymmetry": 0.13, "Vzz_axis": "towards a neighbouring O", "isotope": "25Mg", "quadrupole_coupling_size_MHz": 11.7, "highest_NQR_line_MHz": 3.5}, "Fe": {"Vzz_1e21_V_per_m2": 19.8, "asymmetry": 0.17}, "Si": {"Vzz_1e21_V_per_m2": -3.83, "asymmetry": 0.44}, "O1": {"Vzz_1e21_V_per_m2": 5.55, "asymmetry": 0.44, "isotope": "17O", "quadrupole_coupling_size_MHz": 3.44, "highest_NQR_line_MHz": 0.996}, "O2": {"Vzz_1e21_V_per_m2": 4.55, "asymmetry": 0.45, "isotope": "17O", "quadrupole_coupling_size_MHz": 2.82, "highest_NQR_line_MHz": 0.816}, "O3": {"Vzz_1e21_V_per_m2": 8.22, "asymmetry": 0.67, "isotope": "17O", "quadrupole_coupling_size_MHz": 5.09, "highest_NQR_line_MHz": 1.42}}}, "ground_state": {"method": "r²SCAN+U", "program": "dft", "energy_above_hull_meV_per_atom": 32, "magnetic_order": "antiferromagnetic"}, "notes_on_the_results": {"notes": ["The remaining notes are on the crystal's structure and ground state.", "The crystal lies 32 meV per atom above another structure of this formula, one from the Materials Project in space group Pbca.", "The electrons with a U may settle in several states, and this is the lowest that a search found in this cell."]}, "run_times": {"this_property": ["r²SCAN+U single point with electric field gradients (40 atoms, 112 k-points, spin-polarised): 36 s on 16 vCPUs (AMD EPYC)."]}}